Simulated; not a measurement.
{"kind": "a ferroelectric domain wall's energy and its barrier to moving", "material": "LiI", "phase": "wurtzite (P6₃mc), whose non-polar parent has flat hexagonal layers. That phase is assumed, and needn't be the stable one, nor switch in practice", "condition": "a bulk crystal strained across its polar axis, by −3% in both directions, with c relaxed, as in a film", "wall": "180° wall on (10-10), the zigzag inversion boundary IDB*", "method": "Plane-wave PAW DFT at 0 K, with no applied field and no zero-point energy, in our DFT code, whose builds are named with the runs below. The main method is r²SCAN+rVV10, on whose forces the structures were relaxed. The periodic cell has 36 sites and two walls, and is 34 Å long. Its first two vectors are the single domain's, and its third was free, under that domain's own stress, so that the energies are enthalpies. The two domains were joined at a plane and relaxed, from 3 starts. The learned potential PET-MAD then relaxed 15 shaken or shifted copies of one wall, and DFT tried 1 of the other forms that it found. The step is a climbing elastic band of 9 images, on which one wall moves by 3.78 Å to its next like place, everywhere at once. PET-MAD relaxed 4 starting paths, and DFT 2 of them, with steps that the potential proposed. All that was done again in r²SCAN and PBEsol, each from its own relaxed crystal. The values in LDA and HSE06 are single points on the main method's structures, stretched to each one's own lattice, which tend to agree better than separate relaxations would. Our DFT code's energies are on a 3×4×1 k-mesh through Γ, where the relaxations had it shifted, at a cutoff of 390 eV (300 in HSE06). Its search for lower electronic states was on for each of those points, which were closed shells, without spin. A real wall moves far more easily, by small nuclei and with the help of heat.", "numerical_checks": "In a few early wurtzites and PbTiO₃, VASP's wall energies and barriers on the same structures lay within 3% of these. In 19 walls a search three times as wide changed no energy by over 0.1%, and lowered no barrier by over 3.4 mJ/m² (7%). In short cells of 17 wurtzites and PbTiO₃ the RPA's wall energies lay 3 to 14% over r²SCAN's, and its barriers within 9%. In AgI, CuI and CuBr its energies were 25 to 290% higher, and its barriers up to 41%. In nine fluorites its energies lay within 3%, but for the Pbca wall's, which were about 10 mJ/m² (35 to 71%) lower, and its barriers were up to 54% higher. In longer cells GaN's values moved by under 1%, and the energy and barrier of PbTiO₃'s 90° wall by 1.5 and 11%.", "series": ["The 180° wall on (10-10), the zigzag inversion boundary IDB*, in bulk LiI that is strained across its polar axis, changing the biaxial strain"], "lab_check": "No measured barrier or binding energy was found, nor any directly measured wall energy, so those are unchecked. The main method met five of six marks on walls' structure and gap, which were set beforehand. At GaN's (10-10) wall one domain's Ga layers lie 7.5 pm along c from the other's N layers, against a measured 8 ± 1 (7% less), and the wall expands by 4.7 pm, against 0 ± 4, which is the miss (1.7% of the planes' spacing; Labat et al., doi:10.1021/acsnano.5b03857). That plane is lower than (11-20), as is seen. The gap there is unchanged within 0.4%, where luminescence suggests a fall of 0.55% (arXiv:1607.04036). That met its mark only barely, so small changes of a gap shouldn't be trusted. In GaN with 31% Sc, the steps between facing columns are 2% larger for the metals, and 15% smaller for N, than those imaged in a film that its authors modelled at that share (arXiv:2312.08645).", "wall_energy_mJ_per_m2": {"r²SCAN+rVV10": 36.4, "r²SCAN": 30.6, "PBEsol": 30.2, "LDA": 37.9, "HSE06": 28.7}, "barrier_to_one_step_mJ_per_m2": {"r²SCAN+rVV10": 86.5, "r²SCAN": 76.7, "PBEsol": 79.4, "LDA": 96.3, "HSE06": 70.9}, "frame": "The wall lies in the xy plane, with the domain A above it and B below, and a step moves it upwards, so that B grows. From the non-polar parent, A's cations are shifted against its anions towards +x, and B's towards −x, and at a 90° wall both towards +z as well. A row is a line of atoms along x.", "in_r²SCAN+rVV10": {"single_domain": {"lattice_Å": {"a": 4.368, "c": 7.507}, "tensile_stress_GPa": {"a": -0.9, "c": 0.0}, "change_of_polarisation_as_the_wall_passes_by_Berry_phases_µC_per_cm2": 49.9}, "expansion_across_the_wall_pm": 5, "offset_of_A's_cation_lattice_from_B's_along_x_and_y_pm": [172, 0], "rows_across_the_wall": {"columns": "element, height above the wall (Å), shift along x (Å) from the middle of its three anions in the basal plane and the two along c", "rows": ["Li -6.3 -1.013", "Li -5.0 -1.021", "Li -2.5 -0.998", "Li -1.3 -0.977", "Li 1.3 0.977", "Li 2.5 0.997", "Li 5.0 1.022", "Li 6.3 1.012", "Li 8.8 1.016"]}, "bonds_and_charges": {"about": "An ion's neighbours are the counter-ions within 1.27 times the mean of its three shortest bonds.", "in_a_domain": {"Li": {"ions_by_number_of_neighbours": {"4": 2}, "shortest_mean_longest_bond_Å": [2.716, 2.723, 2.736], "least_and_most_Bader_charge": [0.89, 0.89]}, "I": {"least_and_most_Bader_charge": [-0.89, -0.89]}}, "within_2.9_Å_of_the_wall": {"Li": {"ions_by_number_of_neighbours": {"4": 4}, "shortest_mean_longest_bond_Å": [2.7, 2.72, 2.748], "least_and_most_Bader_charge": [0.89, 0.89]}, "I": {"least_and_most_Bader_charge": [-0.89, -0.89]}}, "the_same_at_the_top_of_the_step": {"Li": {"ions_by_number_of_neighbours": {"3": 1, "4": 2}, "shortest_mean_longest_bond_Å": [2.645, 2.699, 2.793], "least_and_most_Bader_charge": [0.89, 0.89]}, "I": {"least_and_most_Bader_charge": [-0.89, -0.88]}}}, "step": {"wall's_area_in_the_cell_Å2": 32.8, "images'_energies_meV": [0, 5, 22, 110, 178, 121, 121, 178, 98, 11, 0], "share_of_the_step's_dipole_by_formal_charges": [0.0, 0.0, 0.02, 0.12, 0.27, 0.41, 0.59, 0.73, 0.89, 0.99, 1.0], "furthest_move": "Li, by 1.65 Å", "order": "The cell's 2 moving rows go one after another."}}, "in_r²SCAN": {"lattice_Å": {"a": 4.409, "c": 7.559}, "tensile_stress_GPa": {"a": -0.9, "c": 0.0}, "change_of_polarisation_as_the_wall_passes_by_Berry_phases_µC_per_cm2": 48.6}, "in_PBEsol": {"lattice_Å": {"a": 4.36, "c": 7.479}, "tensile_stress_GPa": {"a": -0.8, "c": 0.0}, "change_of_polarisation_as_the_wall_passes_by_Berry_phases_µC_per_cm2": 49.8}, "band_edges": {"about": "On the k-mesh, with the potentials lined up in the middles of the domains.", "r²SCAN+rVV10": {"gap_of_a_single_domain_eV": 4.996, "gap_of_the_cell_with_walls_eV": 4.99, "shifts_of_its_valence_and_conduction_edges_eV": [0.02, 0.01]}, "HSE06": {"gap_of_a_single_domain_eV": 5.385, "gap_of_the_cell_with_walls_eV": 5.38, "shifts_of_its_valence_and_conduction_edges_eV": [0.02, 0.01]}}, "structure_in_r²SCAN+rVV10": {"about": "The atoms within 5.5 Å of the plane where the domains were joined, in Å.", "cell": [[7.507, 0.0, 0.0], [0.0, 4.368, 0.0], [-0.003, 2.183, 34.146]], "atoms": ["Li 2.765 0.000 -5.102", "I 0.028 0.000 -5.017", "Li -0.971 0.000 -2.479", "I 3.801 0.000 -2.588", "Li 2.747 2.184 -1.399", "I 0.006 2.184 -1.215", "Li 0.759 2.184 1.410", "I 3.501 2.184 1.227", "Li 4.476 4.368 2.493", "I -0.296 4.368 2.597", "Li 0.741 4.368 5.110", "I 3.478 4.368 5.033"]}, "run_times": ["r²SCAN+rVV10 relaxation of the unit cell in our DFT code, with starts or steps proposed by the learned potential PET-MAD, and its Berry phases, 2 runs (4 atoms): 23 to 27 s each on 8 vCPUs (AMD EPYC).", "r²SCAN+rVV10 relaxations and elastic bands of a clean wall in our DFT code, with starts or steps proposed by the learned potential PET-MAD (36 atoms): 628 s on 16 vCPUs (AMD EPYC).", "r²SCAN+rVV10 single points in our DFT code, with a search for lower electronic states (36 atoms): 49 s on 16 vCPUs (AMD EPYC).", "LDA relaxation of the unit cell in our DFT code, with starts or steps proposed by the learned potential PET-MAD, and its Berry phases, 2 runs (4 atoms): 21 to 56 s each on 8 vCPUs (AMD EPYC, Intel Xeon).", "LDA single points in our DFT code, with a search for lower electronic states (36 atoms): 47 s on 16 vCPUs (Intel Xeon).", "HSE06 relaxation of the unit cell in our DFT code, with starts or steps proposed by the learned potential PET-MAD, 2 runs (4 atoms): 25 to 31 s each on 8 vCPUs (AMD EPYC).", "HSE06 single points in our DFT code, with a search for lower electronic states (36 atoms): 1,050 s on 16 vCPUs (Intel Xeon).", "r²SCAN relaxation of the unit cell in our DFT code, with starts or steps proposed by the learned potential PET-MAD, and its Berry phases, 2 runs (4 atoms): 21 to 28 s each on 8 vCPUs (AMD EPYC).", "r²SCAN relaxations and elastic bands of a clean wall in our DFT code, with starts or steps proposed by the learned potential PET-MAD (36 atoms): 364 s on 16 vCPUs (AMD EPYC).", "r²SCAN single points in our DFT code, with a search for lower electronic states (36 atoms): 43 s on 16 vCPUs (AMD EPYC).", "PBEsol relaxation of the unit cell in our DFT code, with starts or steps proposed by the learned potential PET-MAD, and its Berry phases, 2 runs (4 atoms): 48 to 49 s each on 8 vCPUs (AMD EPYC, Intel Xeon).", "PBEsol relaxations and elastic bands of a clean wall in our DFT code, with starts or steps proposed by the learned potential PET-MAD (36 atoms): 365 s on 16 vCPUs (AMD EPYC).", "PBEsol single points in our DFT code, with a search for lower electronic states (36 atoms): 19 s on 16 vCPUs (AMD EPYC)."]}